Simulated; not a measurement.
{"formula": "SnO", "space_group": "Pmn2_1", "property": "point defect", "of": {"defect": "N on O's site"}, "method": {"name": "HSE06 supercell at one k-point, with the atoms held where r²SCAN+rVV10 left them after a search in PBEsol, and corrected for its size", "program": "VASP 6.6.1, with our DFT code for the band gap and the permittivities, and pydefect 0.10.1 for the correction"}, "notes": ["Charges from +1 to −1 were calculated, in a supercell of 48 atoms whose images lie 9.9 Å apart. There, at one mean-value k-point, away from Γ, VASP relaxed nine defect structures with PBEsol, and then, with r²SCAN+rVV10, the best at each charge that the defect held. A relaxation stops, often at its first step in the second functional, once it is predicted to gain under 4 meV more in the first or 8 meV in the second, and that gain is counted. One that runs out of steps may have up to 50 meV left. The size correction (after Kumagai and Oba) uses a static permittivity of 9.5 to 13.9 by axis.", "Only the nearest neighbours are listed, so longer bonds may be left out.", "The remaining notes are on the crystal's structure and ground state.", "A real form can lie above another if it is made at high pressure or temperature. DFT can also misrank two forms, as r²SCAN puts rutile above anatase, and hcp Co above bcc.", "The gap in r²SCAN+rVV10 is typically 20 to 30% too narrow, by our tests."], "caution": "Some of these results are doubtful; see the notes after them.", "values": {"host_band_gap_eV": 2.08, "stable_charges": [0, -1], "transition_levels": [{"charges": "0/-1", "above_valence_band_eV": null, "below_conduction_band_eV": null}]}, "structure": {"cell": {"a": 3.303, "b": 5.757, "c": 4.001}, "sites": [["Sn", "2a", 0, 0.2295, 0], ["O", "2a", 0, 0.8936, 0.2156]], "relaxed_in": "r²SCAN+rVV10", "starting_structure": "a calculated one from the Materials Project"}, "ground_state": {"method": "r²SCAN+rVV10", "program": "our DFT code", "energy_above_hull_meV_per_atom": 130, "magnetic_order": "none"}, "notes_on_the_results": {"notes": ["VASP then ran HSE06 on three of the defect's structures and on the perfect cell, with the atoms held. Those are the states that were stable in r²SCAN or might become so, and the hybrid hasn't tested any other charge. The valence-band top is the perfect cell's highest level, moved by r²SCAN's step from its k-point to the true top, and the gap of 2.1 eV is HSE06's by our DFT code. These values leave out spin–orbit coupling, which narrows the ground state's gap by 0.08 eV.", "A carrier is widely spread in the hybrid. In so small a cell its exchange with itself and the size correction then make its level too deep, so that isn't settled. In our tests such acceptors came out 0.15 to 0.35 eV deeper than measured.", "A charge of +1 isn't counted, since its last carriers are probably the band's own, which only so small a cell holds near the defect.", "As the Fermi level rises through the gap, the defect's charge seems to go from +1 to 0, then −1. (+1/0) isn't settled, and came out 0.03 eV above the valence-band top and 2.05 eV below the conduction-band bottom. (0/−1) isn't settled, and came out 0.43 eV above the valence-band top and 1.65 eV below the conduction-band bottom.", "Counting from the valence-band top, the study from r²SCAN+rVV10's energies, in the same gap, has (0/−1) at 0.22 eV.", "At a charge of −1, it has 3 Sn at 2.11 Å, where O had 3 Sn at 2.12 Å. At a charge of 0, with one unpaired electron and 37% of the atoms' spin on one N and one Sn, it has 3 Sn at 2.09 to 2.12 Å, where O had 3 Sn at 2.12 Å. At a charge of +1, it has 3 Sn at 2.09 Å, where O had 3 Sn at 2.12 Å.", "At a charge of +1 and 0 a carrier has a wide orbital, which in so small a cell gains up to 0.14 eV too much by exchange with itself, so it may be bound that much less.", "The remaining notes are on the crystal's structure and ground state.", "Another structure of this formula, a measured one (COD 1100021) in space group P4/nmm, lies 91 meV per atom below the crystal."], "on_the_method": {"known_error": "Only two deep acceptors' levels were checked, which were 0.06 and 0.13 eV deeper than measured."}}, "run_times": {"this_property": ["Our DFT code, r²SCAN single point, 2 runs (4 atoms): 3 s (120 k-points) and 7 s (490 k-points) on 4 vCPUs (Intel Xeon 6975P-C).", "Our DFT code, r²SCAN single point with band energies, 3 runs (4 atoms, 120 k-points): from 3 s (bands at 20 k-points) to 8 s (bands at 151 k-points) on 4 vCPUs, summing to 15 s.", "Our DFT code, HSE06 single point with band energies (4 atoms, 120 k-points, bands at 5 k-points): 32 s on 16 vCPUs (AMD EPYC).", "Our DFT code, r²SCAN single point with band energies (4 atoms, 315 k-points, bands at 4 k-points): 5 s on 4 vCPUs (AMD EPYC).", "Our DFT code, r²SCAN DFPT Γ-point phonons, permittivity and Born charges with their ground state (4 atoms, 180 k-points, further k-points of its own for the field's response): 30 s on 4 vCPUs (Intel Xeon 6975P-C).", "pydefect, finite-size charge corrections, 10 runs: 2 to 3 s each on 4 vCPUs, summing to 24 s.", "Its runs, timed or not, include those on the perfect crystal, and the semilocal search for the defect's structures."]}}